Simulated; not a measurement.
{"formula": "KCl", "space_group": "Fm-3m", "property": "the electronic and static permittivities, Born charges and optical vibrations at Γ", "method": {"name": "a repeat of the dielectric response, starting from the crystal as relaxed in r²SCAN+rVV10", "program": "VASP 6.6.1", "run_in": "r²SCAN+rVV10", "the_first_calculation_was_run_in": "r²SCAN+rVV10", "as_run": ["VASP calculated the response to a field from finite fields, and the vibrations at Γ from displacements in r²SCAN+rVV10, for the crystal as our DFT code relaxed it."], "by_quantity": ["birefringence: r²SCAN+rVV10, of the electrons alone, at long wavelengths; in size", "refractive index: r²SCAN+rVV10, of the electrons alone, at long wavelengths"], "the_first_calculation_in_general": "Perturbation theory gives the electronic permittivity and, except in most magnets, the Born charges. Where it can't take the ground state's functional, another stands in. Harmonic vibrations give the ions' part. Against measurements, r²SCAN's electronic permittivity was typically 5% off (HSE06's 2%), at worst 31% high or 66% low, and the top frequency 3%. Across 120 crystals, r²SCAN's static permittivity was typically 4% off below 20, and 21% above. Our DFT code gives the electrons' response and force constants. A repeat uses VASP. Our own scripts take slopes where runs give only forces or Berry phases, impose symmetry and sum rules, find the modes, and apply Gonze and Lee's formulas.", "caveats": ["VASP's response to a field is on a fixed k-mesh, and unlike our DFT code's has no test of its own error."]}, "notes": ["VASP calculated the response to a field from finite fields, and the vibrations at Γ from displacements in r²SCAN+rVV10, for the crystal as our DFT code relaxed it.", "VASP's response to a field is on a fixed k-mesh, and unlike our DFT code's has no test of its own error. We set its finite fields up to 2.5 times as strong as those from which VASP warns of tunnelling."], "structure": {"cell": {"a": 6.234}, "sites": [["K", "4a", 0, 0, 0], ["Cl", "4b", 0.5, 0.5, 0.5]], "relaxed_in": "r²SCAN+rVV10", "starting_structure": "a measured one from the Crystallography Open Database"}, "values": {"electronic_permittivity": 2.29, "static_permittivity": 4.4, "refractive_index": 1.513, "birefringence": 0, "lowest_optical_vibration_at_Γ_in_cm⁻¹": 155, "highest_vibration_at_Γ_without_the_longitudinal_shift_in_cm⁻¹": 155, "highest_vibration_at_Γ_with_the_longitudinal_shift_in_cm⁻¹": 216}, "notes_on_the_results": {"notes": ["Electronic permittivity ε∞, with the ions held: 2.29. Well below the gap and above the vibrations, the mean gives a refractive index of 1.513.", "Born charges in e, as means over directions: K +1.09, Cl −1.09.", "Static permittivity, with the ions free and the cell held: 4.43. The ions' part comes from the vibration at 155 cm⁻¹, whose kinetic energy is 52% Cl and 48% K.", "Optical vibrations at Γ, without the longitudinal shift, in cm⁻¹: 155* (×3). Those marked * are infrared-active. With the field that a long polar wave brings, the highest frequency in any direction is 216 cm⁻¹."]}, "run_times": {"this_calculation": ["VASP, r²SCAN+rVV10 finite-field permittivity and Born charges with their ground state (2 atoms, 5×5×5 k-mesh): 4.4 min on 16 vCPUs (AMD EPYC).", "VASP, r²SCAN+rVV10 forces in one displaced cell for Γ phonons, 2 runs (2 atoms, 5×5×5 k-mesh): 25 to 29 s each on 16 vCPUs.", "Together these used 85 vCPU-minutes."]}}